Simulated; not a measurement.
{"formula": "C3H5N4NaO6", "space_group": "P2_1/c", "property": "band gap under pressure", "method": {"name": "r²SCAN+rVV10, from cells of slightly less and more volume with the shape and atoms relaxed, at 0 K", "program": "dft", "known_error": "In our tests of r²SCAN on nine mostly stiff crystals without moments, the gap's dE/d ln V was on average 1.0 eV from the measured one and its dE/dP 7 meV per GPa, though a soft crystal's error per GPa can be many times that."}, "notes": ["Its molecules, chains or layers are only weakly bound to one another, so the modulus, and any slope per GPa, is rough.", "The remaining notes are on the crystal's structure and ground state.", "The gap in r²SCAN+rVV10 is typically 20 to 30% too narrow, by our tests."], "values": {"gap_slope_with_pressure_meV_per_GPa": -209, "gap_slope_with_log_volume_eV": 4.16, "least_direct_gap_slope_with_log_volume_eV": 4.8, "hydrostatic_bulk_modulus_GPa": 20.0}, "structure": {"cell": {"a": 3.484, "b": 24.56, "c": 8.661, "beta": 94.59}, "sites": [["Na", "4e", 0.0049, 0.1985, 0.3069], ["C", "4e", -0.0038, 0.1199, 0.7462], ["C", "4e", 0.0607, 0.0317, 0.7925], ["C", "4e", 0.217, 0.0591, 0.9189], ["O", "4e", 0.1219, 0.7389, 0.932], ["O", "4e", 0.1433, 0.1016, 0.2472], ["O", "4e", 0.4648, 0.6883, 0.4103], ["O", "4e", 0.4962, 0.7328, 0.6281], ["O", "4e", 0.4823, 0.0514, 0.4134], ["O", "4e", 0.4975, 0.1397, 0.4345], ["N", "4e", 0.0747, 0.5704, 0.8125], ["N", "4e", 0.1729, 0.1136, 0.8873], ["N", "4e", 0.3617, 0.728, 0.4904], ["N", "4e", 0.3744, 0.0974, 0.3642], ["H", "4e", 0.0318, 0.5111, 0.2675], ["H", "4e", 0.0776, 0.658, 0.8104], ["H", "4e", 0.2253, 0.5627, 0.9187], ["H", "4e", 0.2768, 0.1444, 0.9607], ["H", "4e", 0.35, 0.0454, 0.0282]], "relaxed_in": "r²SCAN+rVV10", "starting_structure": "a measured one from the Crystallography Open Database"}, "ground_state": {"method": "r²SCAN+rVV10", "program": "dft", "energy_above_hull_meV_per_atom": 520, "band_gap_eV": 3.67, "magnetic_order": "none"}, "notes_on_the_results": {"notes": ["With 2% less and more volume (steps of 0.02 in ln V), and the shape and atoms relaxed, the pressure changes by +0.43 and −0.37 GPa, which is a bulk modulus of 20.0 GPa. Each 1% of volume changes a by 0.56%, b by 0.24% and c by 0.22%, and the angles too.", "The r²SCAN+rVV10 gap changes by −85 meV when squeezed and by +82 meV when stretched, so dE/d ln V is 4.16 eV and dE/dP is −208.5 meV per GPa.", "The least direct gap changes by −98 meV when squeezed and by +94 meV when stretched, so its dE/d ln V is 4.80 eV and its dE/dP is −240.6 meV per GPa.", "The remaining notes are on the crystal's structure and ground state.", "Its volume ends 6% smaller than in the measured structure from which it began. The calculation leaves out thermal and zero-point expansion."]}, "run_times": {"this_property": ["r²SCAN+rVV10 relaxation in a fixed cell, 7 runs (76 atoms, 48 k-points): from 17 s (1 step) to 2.8 min (8 steps) on 16 vCPUs, summing to 10 min.", "r²SCAN+rVV10 single point with band energies, 3 runs (76 atoms, 21 k-points): from 33 s to 61 s (both of those: bands at 35 k-points) on 16 vCPUs (Intel Xeon), summing to 2.2 min.", "Together these used 3.4 vCPU-hours."]}}